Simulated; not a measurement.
{"formula": "Y5Pd4In", "space_group": "P4/mmm", "property": "orbital make-up of the electronic states", "method": {"name": "r²SCAN, with Löwdin's projections of the states", "program": "our DFT code", "known_error": "In our tests on 61 crystals, our DFT code and VASP agreed within 0.05 eV on a centre and 1 point on a share nine times in ten, but another choice of orbitals often changes a share by 10 to 60% of itself, and typically moves a centre by 0.1 eV, or by 0.3 for an early metal's d and 0.7 for a metal's p."}, "notes": ["Our DFT code projects the states on free atoms' orbitals, made orthogonal by Löwdin's method, and our own script averages over energy, so counts and shares are approximate.", "A shell's centre is the mean energy of the middle 80% of its filled states, over all its element's atoms, and its marks are the means around their 10% and 90% points. Its count includes its share of the bonds, so a formally empty shell has one too.", "Energies are from the Fermi level, and states are counted down to −12 eV, or −17 for Y 4d, In 5s and In 5p. A shell may have gaps between its marks, so its centre is a mean and needn't be a level. Weight in a distant band can pull a mark far out, and the centre too.", "Densities of states are of both spins, and are converged to about 5%, except beside narrow peaks and in dips. Those at the Fermi level are averaged over about 0.1 eV, so beside a steep edge they take in its tail.", "The rest of the states lies in shells that aren't named, such as most elements' outer s, or in no orbital, as between the atoms. Most metals' empty p shells aren't projected on, so their neighbours' counts and shares take in part of that weight.", "The d shell of Y is wide enough to take in part of the neighbours' states, so its weight in the filled states and at the Fermi level can be too high.", "These states are calculated without spin–orbit coupling, which would split In 5p."], "values": {"filled_shells": {"Y 4d": {"electrons_per_atom": 2.0, "centre_eV": -2.34, "lower_mark_eV": -4.3, "upper_mark_eV": -0.3}, "Pd 4d": {"electrons_per_atom": 9.3, "centre_eV": -3.41, "lower_mark_eV": -4.1, "upper_mark_eV": -2.4}, "In 5s": {"electrons_per_atom": 1.2, "centre_eV": -5.72, "lower_mark_eV": -7.4, "upper_mark_eV": -2.8}, "In 5p": {"electrons_per_atom": 2.3, "centre_eV": -2.06, "lower_mark_eV": -5.2, "upper_mark_eV": -0.6}}, "states_at_the_fermi_level_per_eV_per_atom": 0.54, "mean_states_per_eV_per_atom_in_ranges_from_the_fermi_level": {"−1.5 to 0 eV": 0.5, "−0.3 to 0 eV": 0.54, "0 to 0.3 eV": 0.58, "0 to 1.5 eV": 0.87}, "shares_at_the_fermi_level_percent": {"Y 4d": 59, "Pd 4d": 13, "In 5p": 5, "the rest": 22}, "states_at_the_fermi_level_per_eV_per_atom_of_its_element": {"Y 4d": 0.64, "Pd 4d": 0.17, "In 5s": 0.023, "In 5p": 0.29}}, "structure": {"cell": {"a": 3.514, "c": 18.162}, "sites": [["Y", "1a", 0, 0, 0], ["Y", "2g", 0, 0, 0.1924], ["Y", "2g", 0, 0, 0.3829], ["Pd", "2h", 0.5, 0.5, 0.0956], ["Pd", "2h", 0.5, 0.5, 0.2891], ["In", "1d", 0.5, 0.5, 0.5]], "relaxed_in": "r²SCAN", "starting_structure": "a calculated one from the Alexandria database"}, "ground_state": {"method": "r²SCAN", "program": "our DFT code", "energy_above_hull_meV_per_atom": 37, "magnetic_order": "none"}, "notes_on_the_results": {"notes": ["Within 1.5 eV of the Fermi level the density of states, per eV and atom and averaged over about 0.1 eV, is highest (1.31) at +1.25 eV. It stays above half of that from +0.28 to +1.48 eV. Within 1.5 eV of the Fermi level it is lowest (0.39) at −1.20 eV."]}, "run_times": {"this_property": ["Our DFT code, r²SCAN single point with density of states (10 atoms, 300 k-points, 1,444-point k-mesh for the density of states): 24 s on 16 vCPUs (AMD EPYC)."]}}